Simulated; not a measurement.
{"property": "energy of a planar fault", "host": "IrAl", "host_structure": "B2", "fault": "antiphase boundary on (1 1 0), with a shift of 1/2[1 -1 1]", "condition": "−3% of normal strain", "series": ["The antiphase boundary on (1 1 0), with a shift of 1/2[1 -1 1] in B2 IrAl, by normal strain"], "definition": "The energy is the excess over the perfect crystal, for each unit of the fault's area. As it relaxed, its two sides moved 0.7 Å sideways from the ideal structure's. The strain lies along the normal, with the plane's lattice held, and the crystal free to shear. Every functional's energy is at r²SCAN's constant normal stress, and counts the work done against that, which is most of the strain's effect, so their agreement on it says little.", "method": "r²SCAN, with plane waves and PAW, in a periodic cell of 22 atoms with no vacuum, and one fault in its 23 Å. Its structure was searched for in the unstrained neutral crystal. The learned potential PET-MAD relaxed 4 shaken starts, and 4 in cells doubled in the plane. r²SCAN relaxed the ideal structure, the potential's lowest and a shake of the best, with the atoms and the cell's third vector free. No atom was added or removed. The best was then shaken and relaxed again with the normal strain, so a quite different form that this favours would be missed. The plane waves faded out smoothly about a cutoff of 570 eV, with Gaussian smearing of 0.2 eV, and energies are taken to zero width. It was relaxed on 14×10×2 (generalised) k-points, and its energy is on 27×19×4 (generalised). The DFT code's search for lower electronic states ran on each final structure, and included magnetic ones. PBEsol, RPBE and LDA repeated it as single points on r²SCAN's structures, at 330, 330 and 330 eV. The structures were scaled by 0.999 for PBEsol, 1.013 for RPBE and 0.992 for LDA, which brings the pure host to that functional's own volume. There is no spin–orbit coupling, and no vibration or temperature. Neighbours are listed out to 3.16 Å, or to 1.22 times the nearest one's distance if that is more.", "known_errors": "This method missed its check against measurements. On 15 faults in eight ordered metals the median error was 41% (57 mJ/m²), 13 were too high, seven of them twofold or more, and only 52 of 75 pairs were in the right order. Cells half as long again moved 14 faults' energies by 1.2 mJ/m² (0.5%) on average, and at most by 9 (2.5%). A search with about three times the starts changed none of 19 boundaries drawn at random. A metal's expansion is an estimate, corrected by the finer mesh's stress and a guessed stiffness, and can differ by 0.05 Å from its relaxed structure's. The effect of strain or of carriers hasn't been checked against measurements.", "fault_energy_mJ_per_m2": {"r2SCAN": 836, "PBEsol": 783, "RPBE": 705, "LDA": 778}, "agreement": "The methods agree on the sign. They span 131, or 17% of their mean size.", "at_the_fault_r2SCAN": {"energy_for_each_cell_of_the_plane_meV": 661.6, "area_of_that_cell_ang2": 12.67, "on_the_coarser_mesh_mJ_per_m2": 821, "expansion_along_the_normal_ang": 0.19, "nearest_inequivalent_atoms": [{"element": "Ir", "height_ang": -5.28, "neighbours_ang": "2 Al at 2.523, 2 Al at 2.581, 4 Al at 2.593, 1 Ir at 2.928, 1 Ir at 2.939, 2 Ir at 2.952, 2 Ir at 2.994", "bader_charge_e": -2.3}, {"element": "Al", "height_ang": -3.17, "neighbours_ang": "2 Ir at 2.495, 2 Ir at 2.581, 2 Ir at 2.588, 2 Ir at 2.599, 1 Al at 2.908, 1 Al at 2.956, 1 Al at 2.970, 2 Al at 2.994, 1 Al at 3.010", "bader_charge_e": 2.34}, {"element": "Ir", "height_ang": -1.18, "neighbours_ang": "3 Al at 2.495, 2 Al at 2.554, 2 Al at 2.633, 1 Ir at 2.871, 2 Ir at 2.914, 2 Ir at 2.994, 1 Ir at 3.032", "bader_charge_e": -2.39}, {"element": "Al", "height_ang": -1.11, "neighbours_ang": "1 Ir at 2.496, 2 Ir at 2.554, 2 Ir at 2.603, 2 Ir at 2.633, 2 Al at 2.766, 1 Al at 2.908, 2 Al at 2.994, 1 Al at 3.010", "bader_charge_e": 2.26}, {"element": "Al", "height_ang": 1.03, "neighbours_ang": "1 Ir at 2.496, 2 Ir at 2.554, 2 Ir at 2.603, 2 Ir at 2.633, 2 Al at 2.766, 1 Al at 2.908, 2 Al at 2.994, 1 Al at 3.010", "bader_charge_e": 2.26}, {"element": "Ir", "height_ang": 1.11, "neighbours_ang": "3 Al at 2.495, 2 Al at 2.554, 2 Al at 2.633, 1 Ir at 2.871, 2 Ir at 2.914, 2 Ir at 2.994, 1 Ir at 3.032", "bader_charge_e": -2.39}, {"element": "Al", "height_ang": 3.1, "neighbours_ang": "2 Ir at 2.495, 2 Ir at 2.581, 2 Ir at 2.588, 2 Ir at 2.599, 1 Al at 2.908, 1 Al at 2.956, 1 Al at 2.970, 2 Al at 2.994, 1 Al at 3.010", "bader_charge_e": 2.34}, {"element": "Ir", "height_ang": 3.16, "neighbours_ang": "2 Al at 2.507, 2 Al at 2.588, 4 Al at 2.601, 1 Ir at 2.871, 1 Ir at 2.928, 1 Ir at 2.953, 2 Ir at 2.994, 1 Ir at 3.032", "bader_charge_e": -2.31}, {"element": "Al", "height_ang": 5.17, "neighbours_ang": "2 Ir at 2.507, 2 Ir at 2.561, 4 Ir at 2.593, 1 Al at 2.949, 1 Al at 2.956, 1 Al at 2.961, 1 Al at 2.970, 2 Al at 2.994", "bader_charge_e": 2.35}, {"element": "Ir", "height_ang": 5.2, "neighbours_ang": "2 Al at 2.523, 2 Al at 2.581, 4 Al at 2.593, 1 Ir at 2.928, 1 Ir at 2.939, 2 Ir at 2.952, 2 Ir at 2.994", "bader_charge_e": -2.3}]}, "perfect_crystal_r2SCAN": {"space_group": "Pm-3m (221)", "unstrained_cell_to_which_the_indices_refer": {"a_ang": 2.994, "b_ang": 2.994, "c_ang": 2.994, "alpha": 90.0, "beta": 90.0, "gamma": 90.0}, "bulk_modulus_at_fixed_shape_and_sites_GPa": 250, "stress_xx_yy_zz_GPa_tension_positive": [-6.8, -4.4, -14.1], "atoms": [{"element": "Ir", "neighbours_ang": "4 Al at 2.541, 4 Al at 2.593, 4 Ir at 2.949, 2 Ir at 2.994", "bader_charge_e": -2.35}, {"element": "Al", "neighbours_ang": "4 Ir at 2.541, 4 Ir at 2.593, 4 Al at 2.949, 2 Al at 2.994", "bader_charge_e": 2.35}]}, "structure_r2SCAN": {"space_group": "C2/m (12)", "cell_ang": [[2.994, 0.0, 0.0], [0.0, 4.234, 0.0], [-1.497, 0.719, 22.774]], "atoms_ang": ["Ir 0.005 1.732 0.901", "Al 1.501 -0.385 0.906", "Ir 0.005 -0.389 2.949", "Al 1.501 1.727 2.966", "Ir 0.005 1.719 4.997", "Al 1.501 -0.399 5.027", "Ir 0.005 -0.416 7.038", "Al 1.501 1.708 7.100", "Ir 0.005 1.589 9.093", "Al 1.501 -0.480 9.167", "Ir 1.501 2.599 11.380", "Al 0.005 0.434 11.306", "Ir 1.501 0.370 13.435", "Al 0.005 2.480 13.373", "Ir 1.501 2.469 15.476", "Al 0.005 0.353 15.446", "Ir 1.501 0.344 17.524", "Al 0.005 2.461 17.508", "Ir 1.501 2.456 19.573", "Al 0.005 0.340 19.567", "Ir 1.501 0.337 21.624", "Al 0.005 2.454 21.624"]}, "run_times": ["r²SCAN relaxation of the perfect crystal, in the DFT code (2 atoms): 17 s on 8 vCPUs (AMD EPYC).", "a search of a boundary's structures on the learned potential PET-MAD (22 atoms): 32 s on 16 vCPUs (AMD EPYC).", "r²SCAN relaxation of a fault, with single points of it and of the perfect crystal, in the DFT code (22 atoms): 722 s on 16 vCPUs (AMD EPYC).", "r²SCAN relaxation of a fault under its strain or carriers, with single points of it and of the perfect crystal, in the DFT code (22 atoms): 1,525 s on 16 vCPUs (Intel Xeon).", "PBEsol search for the perfect crystal's volume, in the DFT code (2 atoms): 5 s on 8 vCPUs (AMD EPYC).", "PBEsol single points on r²SCAN's structures, in the DFT code (22 atoms): 164 s on 16 vCPUs (AMD EPYC).", "RPBE search for the perfect crystal's volume, in the DFT code (2 atoms): 6 s on 8 vCPUs (AMD EPYC).", "RPBE single points on r²SCAN's structures, in the DFT code (22 atoms): 387 s on 16 vCPUs (Intel Xeon).", "LDA search for the perfect crystal's volume, in the DFT code (2 atoms): 5 s on 8 vCPUs (AMD EPYC).", "LDA single points on r²SCAN's structures, in the DFT code (22 atoms): 305 s on 16 vCPUs (Intel Xeon)."]}